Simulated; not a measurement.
{"formula": "PrBi2O4Br", "space_group": "P4/mmm", "property": "lattice thermal conductivity", "of": {"temperature_K": 600}, "method": {"name": "the phonons' Boltzmann equation with three-phonon, four-phonon and isotope scattering, and wave-like tunnelling between branches, on forces from r²SCAN", "program": "Our DFT code, phono3py 4.13 and FourPhonon 1.3, with our own scripts for the force constants", "known_error": "In our test of r²SCAN near 300 K on 7 crystals with such strongly damped phonons, it was typically a factor of 1.4 from the measured value, and mostly too low."}, "notes": ["The conductivity is a mean over directions, for the perfect lattice as it is at 0 K, whether or not that survives to this temperature.", "The force constants were fitted to the forces in 90 randomly displaced supercells, with Born charges found by perturbation theory in our DFT code with r²SCAN.", "The strongest bonds set the cubic forces' share, which says little of a loosely held atom.", "The carriers' medians are weighted by the heat that each mode carries, and that of the free path needn't be the product of the other two. These medians follow whichever modes still carry the heat, so more scattering can raise them.", "The carriers' speed along a direction is only its part that way, and the figures that name no direction are of the mean.", "Branches are counted from the lowest at each wavevector.", "The phonons' mesh has 1,125 wavevectors, and a listed mode's share of the heat is that of all its equivalent wavevectors together. The modes nearest Γ also stand for the longer waves that the mesh misses, so their shares, and those of the lowest frequencies, depend on the mesh. The four-phonon rates are sampled at random, so the lifetime and share of a mode that is scattered mostly that way can be far off.", "Tunnelling between branches is in the conductivity, and is left out of the shares of the heat and of the medians.", "The 4f levels of Pr, which scatter phonons and hold heat in a real crystal, are left out.", "Wavevectors q are in the reciprocal axes of the conventional cell.", "The vibrations are calculated without spin–orbit coupling, which can shift them with such heavy atoms.", "Our tests of these vibrations against measurement had no crystal with a partly filled 4f shell in the core.", "The remaining notes are on the crystal's structure and ground state.", "Pr is calculated as trivalent, with its 4f electrons held in the core, so their moment and levels are left out. Its PAW file is pslibrary's, regenerated with an added f projector that was set by agreement with VASP.", "Pr's filled 4f level can really lie above the anions' bands, and narrow the gap greatly.", "The gap in r²SCAN is typically 20 to 30% too narrow, by our tests.", "With spin–orbit coupling a gap in r²SCAN is usually too narrow, so it needn't be nearer the real one than the gap without.", "The ground state's values with spin–orbit coupling are our DFT code's without it, plus the changes that VASP finds in r²SCAN, since our DFT code can't add it with our PAW files that hold 4f electrons in the core."], "caution": "Some of these results are doubtful; see the notes after them.", "values": {"conductivity_W_per_m_K": 2.7, "conductivity_by_axis_W_per_m_K": {"a": 3.8, "b": 3.8, "c": 0.68}, "isotopically_pure_conductivity_W_per_m_K": 2.7, "conductivity_in_100_nm_grains_W_per_m_K": 2.3, "conductivity_by_axis_within_one_100_nm_grain_W_per_m_K": {"a": 3.2, "b": 3.2, "c": 0.52}, "frequency_below_which_heat_is_carried_in_100_nm_grains_cm-1": {"50%": 62, "90%": 322}, "percent_of_heat_by_the_lowest_three_branches_in_100_nm_grains": 56, "lattice_thermal_diffusivity_mm2_per_s": 1.3, "isochoric_heat_capacity_MJ_per_m3_K": 2.17, "heat_carriers": {"median_free_path_nm": 14, "median_speed_km_per_s": 2.1, "median_lifetime_ps": 6.6, "percent_of_heat_capacity_that_carries_half_the_heat": 2.2}, "heat_carriers_along_the_best_direction": {"median_speed_km_per_s": 1.9, "median_lifetime_ps": 6.0, "percent_of_heat_capacity_that_carries_half_the_heat": 1.6}, "heat_carriers_along_the_worst_direction": {"median_speed_km_per_s": 1.7, "median_lifetime_ps": 22, "percent_of_heat_capacity_that_carries_half_the_heat": 0.1}, "frequency_below_which_heat_is_carried_cm-1": {"50%": 53, "90%": 298}, "percent_of_heat_by_frequency_cm-1": {"0 to 50": 48, "50 to 100": 27, "100 to 150": 8, "150 to 200": 3, "200 to 250": 1, "250 to 300": 3, "300 to 350": 4, "350 to 400": 4, "over 400": 2}, "percent_of_heat_by_branch": {"1": 21, "2": 26, "3": 17, "4": 3, "5": 4, "6": 3, "7 to 24": 28}, "modes_that_carry_the_most_heat": [{"branch": 2, "at": "q = (1/15, 0, 0)", "equivalent_wavevectors": 4, "frequency_cm-1": 17, "speed_km_per_s": 2.9, "lifetime_ps": 59, "percent_of_heat": 3.3}, {"branch": 3, "at": "q = (1/15, 0, 0)", "equivalent_wavevectors": 4, "frequency_cm-1": 25, "speed_km_per_s": 4.4, "lifetime_ps": 20, "percent_of_heat": 2.6}, {"branch": 1, "at": "q = (1/15, 0, 1/5)", "equivalent_wavevectors": 8, "frequency_cm-1": 20, "speed_km_per_s": 2.0, "lifetime_ps": 42, "percent_of_heat": 2.4}, {"branch": 2, "at": "q = (1/15, 0, 1/5)", "equivalent_wavevectors": 8, "frequency_cm-1": 20, "speed_km_per_s": 2.5, "lifetime_ps": 22, "percent_of_heat": 1.9}, {"branch": 3, "at": "q = (1/15, 0, 1/5)", "equivalent_wavevectors": 8, "frequency_cm-1": 29, "speed_km_per_s": 3.2, "lifetime_ps": 13, "percent_of_heat": 1.9}, {"branch": 2, "at": "q = (2/15, 1/15, 1/5)", "equivalent_wavevectors": 16, "frequency_cm-1": 32, "speed_km_per_s": 2.4, "lifetime_ps": 16, "percent_of_heat": 1.8}, {"branch": 3, "at": "q = (1/15, 1/15, 1/5)", "equivalent_wavevectors": 8, "frequency_cm-1": 39, "speed_km_per_s": 3.9, "lifetime_ps": 10, "percent_of_heat": 1.8}, {"branch": 3, "at": "q = (1/15, 1/15, 0)", "equivalent_wavevectors": 4, "frequency_cm-1": 38, "speed_km_per_s": 4.3, "lifetime_ps": 15, "percent_of_heat": 1.7}], "heat_capacity_weighted_anharmonic_linewidth_percent_of_frequency": 7.4, "cubic_forces_at_classical_thermal_displacements_percent_of_harmonic": 22, "four_phonon_percent_of_heat_carrying_phonons_scattering": 20, "tunnelling_percent_of_conductivity": 11}, "structure": {"cell": {"a": 3.96, "c": 9.371}, "sites": [["Pr", "1a", 0, 0, 0], ["Bi", "2h", 0.5, 0.5, 0.2731], ["O", "4i", 0, 0.5, 0.1592], ["Br", "1b", 0, 0, 0.5]], "relaxed_in": "r²SCAN", "starting_structure": "a measured one from the Crystallography Open Database"}, "ground_state": {"method": "r²SCAN", "program": "our DFT code", "energy_above_hull_meV_per_atom": 0, "magnetic_order_without_4f_moments": "none"}, "notes_on_the_results": {"notes": ["The conductivity would be 39% higher without four-phonon scattering, and unchanged in the relaxation-time approximation.", "Our own correction for the longest sound waves, which phono3py's mesh samples poorly, gives 7% of the conductivity.", "The grains' walls are taken to scatter every phonon. The conductivity in grains includes 0.31 W/(m K) of tunnelling, which was calculated again with the walls' scattering added to the modes' widths. The values by axis within one grain include tunnelling.", "Tunnelling isn't calculated again for the mean values without four-phonon scattering and with one isotope of each element, but is held at 0.31 W/(m K).", "By the fitted force constants, the lowest optical mode at Γ is 56 cm⁻¹, moving the atoms mostly perpendicular to c, with 97% of its kinetic energy on Bi; and the lowest mode of the waves that double the cell, at Z, is 20 cm⁻¹, moving the atoms mostly perpendicular to c, with 71% of its kinetic energy on Bi and 20% on Pr. Under 40 cm⁻¹ the fit can be off by tens of cm⁻¹, and can hide a weak instability. A mode can be low because its atoms are heavy, so these shares needn't show which atom is held most loosely.", "At 600 K its phonons are strongly damped. Heat then also shifts their frequencies, which is left out, and can change the value by a third or more.", "A separate calculation of its harmonic spectrum, by frozen waves, found no imaginary mode at its own wavevectors.", "The remaining notes are on the crystal's structure and ground state.", "The ground state's band edges weren't searched for again with spin–orbit coupling, so its gap with that may be too wide."]}, "run_times": {"this_property": ["Drawing of randomly displaced supercells: 1 s on 4 vCPUs (AMD EPYC).", "Our DFT code, r²SCAN single point, 66 runs: from 12 s (24 atoms, 12 k-points) to 33 s (40 atoms, 2×2×2 k-mesh) on 4 vCPUs (AMD EPYC), summing to 25 min.", "Our DFT code, r²SCAN single point, 28 runs: from 6 s (40 atoms, 10 k-points) to 27 s (40 atoms, 3×3×3 k-mesh) on 16 vCPUs (AMD EPYC), summing to 5.9 min.", "Our DFT code, r²SCAN DFPT permittivity and Born charges with their ground state (8 atoms, 100 k-points, 400-point k-mesh for the field's response in a reduced basis, 1,176-point k-mesh for the sum of the electric susceptibility): 2.1 min on 4 vCPUs (AMD EPYC).", "phono3py and FourPhonon, phonon Boltzmann transport with three-phonon scattering and randomly sampled four-phonon processes, after a fit of force constants to given forces (8 atoms, 1,125 three-phonon q-points): 2.0 min on 16 vCPUs (AMD EPYC).", "Together these used 3.9 vCPU-hours."]}}